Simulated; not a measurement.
{"formula": "NaSn2(AsO4)3", "space_group": "R-3c", "property": "Mössbauer parameters", "of": {"nucleus": "119Sn"}, "method": {"name": "r²SCAN", "program": "dft", "known_error": "In our tests its isomer shifts missed 27 measured ones by 0.12 mm/s on average, and its splittings were typically a quarter off, and too large for tin(II)."}, "notes": ["The parameters are for atoms at rest. Velocities are for the γ ray of 23.87 keV. The splitting has the sign of eQVzz, for the excited level's tabulated quadrupole moment Q of −132 mb (Stone, IAEA, INDC(NDS)-0833, 2021).", "The isomer shift is against CaSnO₃ or SnO₂, from the density at the nucleus by a straight line that is fitted to the measured shifts of 27 sites. How well it ranks similar crystals hasn't been tested.", "Spin–orbit coupling is left out, which can move the gradients at and beside Sn. In our tests it moved some heavy elements' by next to nothing, and Bi's in Bi₂Se₃ by over half.", "The remaining notes are on the crystal's structure and ground state.", "The gap in r²SCAN is typically 20 to 30% too narrow, by our tests."], "caution": "The crystal's structure or ground state is in some doubt; see the notes after the results.", "structure": {"cell": {"a": 9.017, "c": 22.728}, "sites": [["Na", "6b", 0, 0, 0], ["Sn", "12c", 0, 0, 0.1431], ["As", "18e", 0.2904, 0, 0.25], ["O", "36f", 0.0239, 0.1813, 0.9165], ["O", "36f", 0.0232, 0.2031, 0.1882]], "relaxed_in": "r²SCAN", "starting_structure": "a calculated one from the Materials Cloud three-dimensional crystals database, as copied in the data set Massive Atomic Diversity"}, "values": {"sites": {"Sn": {"isomer_shift_mm_per_s": -0.23, "quadrupole_splitting_mm_per_s": -0.01, "Vzz_1e21_V_per_m2": 0.076, "asymmetry": 0, "Vzz_axis": "along c"}}}, "ground_state": {"method": "r²SCAN", "program": "dft", "energy_above_hull_meV_per_atom": 6, "magnetic_order": "none"}, "notes_on_the_results": {"notes": ["By Löwdin's projections, Sn's valence shell holds 0.75 s and 1.39 p electrons, of which the p orbital along the axis of Vzz holds 0.47 electrons, and the two across it 0.46 each on average. These counts move charge from anions to cations, so they compare only between sites with like neighbours, and to about 0.03 electron. In our tests an imbalance of under 0.2 electron followed the gradient poorly. In a few test crystals an s electron was worth about +3.6 mm/s of shift, and a p electron −0.4.", "The remaining notes are on the crystal's structure and ground state.", "The crystal lies 6 meV per atom above another structure of this formula, one built by analogy with a form of NaSn₂P₃O₁₂, in space group R-3."]}, "run_times": {"this_property": ["r²SCAN single point with electric field gradients (36 atoms, 4×4×4 k-mesh): 11 s on 16 vCPUs (AMD EPYC).", "r²SCAN single point (36 atoms, 4×4×4 k-mesh): 19 s on 16 vCPUs (AMD EPYC).", "Together these used 8.0 vCPU-minutes."]}}